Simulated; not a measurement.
{"formula": "Sc5Sb4S", "space_group": "I4/mmm", "property": "relaxed structure and formation energy", "method": {"name": "r²SCAN", "program": "dft", "known_error": "On compounds other than oxides and halides in our tests, it missed measured formation enthalpies by 0.06 eV per atom and volumes by 1.6% on average. Its competing phases and elements may have used any of our builds. Put on one zero, their energies agreed within 0.13 meV per atom in nine of ten, but about one magnetic run in fifty ended in another state."}, "notes": ["A learned potential took the relaxation's first steps, and DFT finished it. No distortion of lower symmetry was looked for, except any that an order of spins or orbitals brings, so the crystal may be unstable against one.", "The values with spin–orbit coupling rest on a further run, with no atom moved. All the others leave it out.", "The hull is built from a list of measured and predicted phases of these elements, in the same method. Most of those were relaxed by a learned potential and then loosely by DFT, which in a few left the potential's cell as it was.", "In our tests the cohesive energies of 22 transition metals missed by 0.4 eV per atom on average, and a compound carries its elements' errors in proportion.", "The states at the Fermi level are averaged over about 0.1 eV.", "A label such as Sc1 counts that element's sites, in the structure's order.", "The formation energy is relative to hcp Sc (ferromagnetic in r²SCAN, unlike the real metal; the moments lower that metal by about 40 meV per Sc atom), rhombohedral Sb and orthorhombic S₈.", "Our list of phases has no other structure of this formula, so none was compared."], "values": {"formation_energy_eV_per_atom": -1.269, "energy_above_hull_meV_per_atom": 55, "cohesive_energy_eV_per_atom": 4.6, "band_gap_eV": 0.0, "states_at_fermi_level_per_eV_per_atom": 0.26, "unenhanced_sommerfeld_coefficient_mJ_per_K2_per_mol_of_atoms": 0.62, "density_g_per_cm3": 5.15, "volume_Å3_per_atom": 23.99, "magnetic_order": "none", "formation_energy_with_spin_orbit_eV_per_atom": -1.27, "band_gap_with_spin_orbit_eV": 0.0, "states_at_fermi_level_with_spin_orbit_per_eV_per_atom": 0.27, "dimensions_of_bonding": 3, "is_polar": false, "nearest_neighbours_Å": {"Sc–S": 2.62, "Sc–Sb": 2.83}, "neighbours": {"Sc1": "2 Sb at 2.83 Å and 4 S at 2.89 Å", "Sc2": "6 Sb (4 at 2.89, 1 at 2.94 and 1 at 2.95 Å) [octahedron]", "Sc3": "1 S at 2.62 Å and 5 Sb (4 at 2.90 and 1 at 3.02 Å)", "Sb1": "6 Sc (1 at 2.83, 4 at 2.90 and 1 at 2.95 Å) [octahedron, angles 86 to 94°]", "Sb2": "6 Sc (4 at 2.89, 1 at 2.94 and 1 at 3.02 Å) [octahedron]", "S": "6 Sc (2 at 2.62 and 4 at 2.89 Å) [SSc₆ octahedron, uneven bonds]"}, "shortest_distances_of_other_pairs_Å": {"Sc–Sc": 3.9}, "lowest_mixture_of_other_formulas": [{"formula": "ScSb", "space_group": "Fm-3m", "share_of_atoms": 0.6, "formation_energy_eV_per_atom": -1.121, "structure_is_from": "the Materials Project"}, {"formula": "Sc2SbS", "space_group": "Pnma", "share_of_atoms": 0.4, "formation_energy_eV_per_atom": -1.631, "structure_is_from": "OQMD"}], "energy_above_that_mixture_meV_per_atom": 55}, "structure": {"cell": {"a": 4.088, "c": 28.708}, "sites": [["Sc", "2a", 0, 0, 0], ["Sc", "4e", 0, 0, 0.2011], ["Sc", "4e", 0, 0, 0.4087], ["Sb", "4e", 0, 0, 0.0985], ["Sb", "4e", 0, 0, 0.3035], ["S", "2b", 0, 0, 0.5]], "relaxed_in": "r²SCAN", "before_relaxation": {"source": "a calculated one from the Alexandria database", "space_group": "I4/mmm", "cell": {"a": 4.09, "c": 28.738}, "sites": [["Sc", "2a", 0, 0, 0], ["Sc", "4e", 0, 0, 0.2019], ["Sc", "4e", 0, 0, 0.41], ["Sb", "4e", 0, 0, 0.0992], ["Sb", "4e", 0, 0, 0.3044], ["S", "2b", 0, 0, 0.5]]}}, "notes_on_the_results": {"notes": ["Through its 4 S, Sc1 shares edges with 4 Sc, and corners with 12 Sc (Sc–S–Sc 90 to 180°). Through its 1 S, Sc3 shares corners with 5 Sc (Sc–S–Sc 90 to 180°). That count leaves out Sb.", "No lower state came from starting with parallel or opposed spins."]}, "run_times": {"relaxation_and_ground_state": ["The learned potential PET-MAD, first guess at the structure, which DFT may not use (10 atoms): 13 s on 4 vCPUs (Intel Xeon).", "r²SCAN single point, 7 runs (10 atoms): from 11 s (144 k-points, light settings) to 23 s (400 k-points) on 4 vCPUs (AMD EPYC), summing to 1.9 min.", "r²SCAN single point, 3 runs (20 atoms, spin-polarised, light settings): from 14 s to 21 s (both of those: 72 k-points) on 16 vCPUs (AMD EPYC), summing to 54 s.", "r²SCAN relaxation (10 atoms, 243 k-points, 4 steps): 9 s on 16 vCPUs (AMD EPYC).", "r²SCAN single point with band energies (10 atoms, 200 k-points, bands at 106 k-points): 12 s on 16 vCPUs (AMD EPYC).", "r²SCAN single point with density of states (10 atoms, 81 k-points, 648-point k-mesh for the density of states): 17 s on 4 vCPUs (AMD EPYC).", "r²SCAN+SOC single point with density of states (10 atoms, 81 k-points, 648-point k-mesh for the density of states): 26 s on 16 vCPUs (AMD EPYC).", "Together these used 36 vCPU-minutes."]}}